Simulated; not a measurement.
{"reaction": "GeCl3(StBu) → GeCl3 + StBu", "what": "Loss of StBu from (tert-butanethiolato)trichlorogermane as a radical, in the gas", "ligands": {"StBu": "tert-butanethiolato"}, "about": "Each species is calculated as one uncharged molecule in vacuum, in its lowest form found, whatever its form in a real solid, liquid or vapour. Molecules are chosen to fill series, and some have never been made.", "series": ["Loss of StBu from MCl3(StBu) as a radical, in the gas", "Loss of X from GeCl3X as a radical, in the gas"], "method": {"program": "The DFT code, in Gaussian basis sets, with all electrons and scalar relativity (X2C).", "structures": "Shapes, conformers and spins were searched with the learned potential OrbMol-v2. The lowest few of each spin were then relaxed in PBE0-D3(BJ), which also gave the harmonic vibrations. That used x2c-TZVPPall on C and H, and the energies' basis on other atoms.", "energies": "Single points on those structures, each with a search for lower electronic states, in x2c-TZVPPall (quadruple zeta from K on) with added diffuse functions, and with no counterpoise correction. Open shells are unrestricted, and so is a singlet where that lowers it. Each species has the spin that is lowest in ωB97M-V, which is the main method. ωB97M(2) is a double hybrid.", "CCSD(T)": "On restricted Hartree–Fock orbitals, in x2c-TZVPPall, plus MP2's change on going to x2c-QZVPPall with added diffuse functions. Hf to Hg instead have cc-pwCVTZ-PP and cc-pwCVQZ-PP, with core potentials. The valence is correlated, with any shells just under it, and the rest is frozen. It isn't extrapolated to a complete basis.", "thermal_terms": "An ideal gas at 1 bar, of rigid rotors with PBE0-D3(BJ)'s unscaled harmonic vibrations. The entropy of modes under about 100 cm⁻¹ is damped by Grimme's formula. Only one conformer counts, so entropies and free energies of floppy molecules are rough. All the methods share these terms, and the spin–orbit shift.", "charges_and_bond_orders": "Intrinsic charges and spin populations come from the DFT code's own form of intrinsic atomic orbitals, and bond orders are Wiberg–Mayer indices in similar orbitals.", "spin_orbit_coupling": "Only degenerate radicals' first-order lowering is counted, from their PBE0 orbitals, or for a free atom from the DFT code's built-in PBE atom."}, "check_against_measurements": "This reaction counts as unchecked, as the check had too few cases like it. On 36 measured main-group bond enthalpies (nearly all to H, halogens or alkyls, and none of them to Ga or In), ωB97M-V is off by a mean of 10 kJ/mol (3.1%), and passes the marks that were set beforehand.", "check_of_the_search": "Of 139 random reactions that were searched again, with 2.5 times the effort and other random starts, 0 of 263 species and 2 of 32 saddles came out over 4 kJ/mol lower. The largest fall in a barrier was 41 kJ/mol (13%). The reaction enthalpies moved by a mean of 0.1 kJ/mol (0.04%). That leaves out 1 whose repeat hadn't ended.", "products_less_reactants": {"enthalpy_at_298_K_kJ_per_mol": {"ωB97M-V": 296.9, "PBE0-D3(BJ)": 292.7, "r²SCAN-D4": 282.5, "ωB97M(2)": 307.9, "CCSD(T)": 306.8}, "agreement": "The 5 values agree on its sign. They span 25 kJ/mol, or 9% of ωB97M-V's.", "its_parts_kJ_per_mol": {"ωB97M-V electronic energy": 306.8, "spin–orbit shift": -2.2, "PBE0-D3(BJ) zero-point energy": -8.6, "heating to 298 K": 0.9}, "PBE0-D3(BJ)_entropy_at_298_K_J_per_mol_K": 184, "ωB97M-V_Gibbs_energy_at_1_bar_kJ_per_mol": {"298 K": 242, "500 K": 202, "700 K": 163}, "D3(BJ)_dispersion's_part_of_PBE0's_value_kJ_per_mol": 20.9}, "the_broken_bond_in_PBE0-D3(BJ)": {"ligand": "StBu", "distances_Å": {"Ge–S": 2.174}, "bond_order": 1.0, "relaxed_force_constant_N_per_m": 236, "ligand's_intrinsic_charge_e": -0.06, "ligand's_Bader_charge_e": -0.24, "electronic_energy_to_part_the_unrelaxed_fragments_kJ_per_mol": 306, "their_relaxation_afterwards_kJ_per_mol": {"the rest": -2, "the ligand": -3}}, "ceilings_on_the_rate": {"method": "A rough ceiling, as no path was searched: the equilibrium constant, times the rate at which the two products would rejoin if every collision of hard spheres 5 Å across did so, and at most kT/h. A barrier to rejoining, a change of spin or the need to line up makes the real rate lower, perhaps by powers of ten. It's the forward rate alone, in the high-pressure limit, so a small molecule at a reactor's pressure can be far slower, and a surface far faster. The rates aren't checked against measurements, and an error of 10 kJ/mol changes one 8-fold at 300 °C. The methods share their entropies, whose error can be tenfold too, and isn't in the spread.", "200 °C": {"log10_of_the_rate_per_s": {"ωB97M-V": -13.2, "PBE0-D3(BJ)": -12.8, "r²SCAN-D4": -11.6, "ωB97M(2)": -14.5, "CCSD(T)": -14.3}, "spread_across_methods_in_powers_of_ten": 2.8, "in_ωB97M-V": {"set_by": "the products' parting", "ΔH_kJ_per_mol": 295, "log10_of_the_prefactor_of_exp(−ΔH/RT)_per_s": 19.3}}, "300 °C": {"log10_of_the_rate_per_s": {"ωB97M-V": -7.5, "PBE0-D3(BJ)": -7.1, "r²SCAN-D4": -6.2, "ωB97M(2)": -8.5, "CCSD(T)": -8.4}, "spread_across_methods_in_powers_of_ten": 2.3, "in_ωB97M-V": {"set_by": "the products' parting", "ΔH_kJ_per_mol": 294, "log10_of_the_prefactor_of_exp(−ΔH/RT)_per_s": 19.3}}, "400 °C": {"log10_of_the_rate_per_s": {"ωB97M-V": -3.5, "PBE0-D3(BJ)": -3.1, "r²SCAN-D4": -2.3, "ωB97M(2)": -4.3, "CCSD(T)": -4.2}, "spread_across_methods_in_powers_of_ten": 2.0, "in_ωB97M-V": {"set_by": "the products' parting", "ΔH_kJ_per_mol": 293, "log10_of_the_prefactor_of_exp(−ΔH/RT)_per_s": 19.2}}}, "species": [{"species": "GeCl3(StBu)", "name": "(tert-butanethiolato)trichlorogermane", "formula": "C4H9Cl3GeS", "spin": "singlet", "starts_relaxed": {"by the learned potential": 24, "by DFT, until clearly higher": 2}, "in_PBE0-D3(BJ)": {"bonds_to_the_centre": [{"ligand": "Cl", "count": 1, "distances_Å": {"Ge–Cl": 2.127}, "bond_order": 0.89, "relaxed_force_constant_N_per_m": 260, "ligand's_intrinsic_charge_e": -0.28}, {"ligand": "Cl", "count": 2, "distances_Å": {"Ge–Cl": 2.139}, "bond_order": 0.84, "relaxed_force_constant_N_per_m": 243, "ligand's_intrinsic_charge_e": -0.29}, {"ligand": "StBu", "count": 1, "distances_Å": {"Ge–S": 2.174}, "bond_order": 1.0, "relaxed_force_constant_N_per_m": 236, "ligand's_intrinsic_charge_e": -0.06}], "angles_degrees": {"Cl–Ge–Cl": [105, 107, 108], "Cl–Ge–S": [106, 115]}, "centre's_charge_e": {"intrinsic": 0.92, "Bader": 1.82}, "dipole_moment_D": 3.59, "highest_filled_level_eV": -7.65, "orbital_gap_eV": 5.71, "zero_point_energy_kJ_per_mol": 337.0, "entropy_at_298_K_J_per_mol_K": 482, "strongest_harmonic_infrared_bands_[cm⁻¹,km/mol]": [[424, 72], [438, 80], [480, 47], [1184, 79], [3048, 53]], "atoms_Å": "Ge 0.000 0.000 0.000; Cl -1.494 1.075 -1.067; Cl -0.982 -1.296 1.390; Cl 0.962 -1.294 -1.403; C 1.609 0.474 3.429; C 2.370 0.637 2.125; C 3.533 1.606 2.303; C 2.870 -0.697 1.603; S 1.293 1.510 0.881; H 1.254 1.436 3.799; H 2.275 0.040 4.181; H 0.752 -0.188 3.312; H 4.100 1.722 1.379; H 4.203 1.214 3.073; H 3.189 2.590 2.627; H 3.593 -1.105 2.314; H 3.360 -0.592 0.635; H 2.063 -1.425 1.507"}}, {"species": "GeCl3", "name": "germanium trichloride", "formula": "Cl3Ge", "spin": "doublet", "⟨S²⟩_in_ωB97M-V": 0.754, "starts_relaxed": {"by the learned potential": 16, "by DFT, until clearly higher": 3}, "in_PBE0-D3(BJ)": {"bonds_to_the_centre": [{"ligand": "Cl", "count": 3, "distances_Å": {"Ge–Cl": 2.149}, "bond_order": 0.96, "relaxed_force_constant_N_per_m": 230, "ligand's_intrinsic_charge_e": -0.26}], "angles_degrees": {"Cl–Ge–Cl": [109]}, "centre's_charge_e": {"intrinsic": 0.78, "Bader": 1.49}, "centre's_intrinsic_spin_population": 0.59, "dipole_moment_D": 1.15, "highest_filled_level_eV": -7.64, "orbital_gap_eV": 2.95, "zero_point_energy_kJ_per_mol": 9.8, "entropy_at_298_K_J_per_mol_K": 336, "strongest_harmonic_infrared_bands_[cm⁻¹,km/mol]": [[128, 3], [162, 4], [379, 9], [418, 183]], "atoms_Å": "Ge 0.000 0.000 0.000; Cl 1.586 -1.138 -0.899; Cl 0.638 2.044 0.179; Cl -0.378 -0.783 1.965"}}, {"species": "StBu", "name": "tert-butanethiyl radical", "formula": "C4H9S", "smiles": "CC(C)(C)[S]", "spin": "doublet", "⟨S²⟩_in_ωB97M-V": 0.753}], "run_times": ["search over shapes, conformers and spins, with the learned potential OrbMol-v2, 3 runs (4 to 18 atoms): 15 to 76 s each on 4 vCPUs (AMD EPYC).", "PBE0-D3(BJ) relaxations and vibrations, in the DFT code (18 atoms): 478 s on 8 vCPUs (AMD EPYC).", "single points in four functionals, with PBE0's charges and bond orders, in the DFT code (18 atoms): 149 s on 8 vCPUs (AMD EPYC).", "PBE0-D3(BJ) relaxations and vibrations, in the DFT code, 2 runs (4 to 14 atoms): 130 to 241 s each on 4 vCPUs (AMD EPYC).", "single points in four functionals, with PBE0's charges and bond orders, in the DFT code, 2 runs (4 to 14 atoms): 41 to 138 s each on 4 vCPUs (AMD EPYC).", "CCSD(T) in a triple-zeta basis, and MP2 in a quadruple-zeta one, in the DFT code (18 atoms): 337 s on 32 vCPUs (AMD EPYC).", "CCSD(T) in a triple-zeta basis, and MP2 in a quadruple-zeta one, in the DFT code (4 atoms): 48 s on 8 vCPUs (AMD EPYC).", "CCSD(T) in a triple-zeta basis, and MP2 in a quadruple-zeta one, in the DFT code (14 atoms): 287 s on 16 vCPUs (AMD EPYC).", "PBE0-D3(BJ) single points of the two unrelaxed fragments, in the DFT code (14 atoms): 11 s on 8 vCPUs (AMD EPYC)."]}